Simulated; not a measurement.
{"material": "amorphous Zr₇₆Ta₂₄ oxide", "nominal_atomic_percent": {"O": 67.95, "Ta": 7.69, "Zr": 24.36}, "how_its_cells_were_made": "The learned potential PET-MAD-S 1.6 cooled 6 melts of about 102 atoms (starting temperature 3500 to 4300 K) at 78 to 95 K/ps, with its pressure corrected to DFT's, to 45% of their starting temperature, and then to 300 K in a few ps. VASP, in r²SCAN+rVV10 without spin, then relaxed each glass's atoms and volume at 0 K. Springs kept the hot anions from pairing. So fast a quench leaves more disorder than a real glass has, and the composition may really crystallise or unmix.", "cell": "Number 5 of 6. One cell's values scatter about the glass's.", "atoms_in_the_cell": {"O": 70, "Ta": 8, "Zr": 25}, "structure": {"method": "A learned potential's quench, last relaxed in r²SCAN+rVV10 by our DFT code.", "cubic_cell_side_angstrom": 10.943, "positions_angstrom": {"O": [[10.7, 2.35, 9.05], [3.47, 7.4, 3.82], [7.25, 5.89, 4.49], [0.96, 5.0, 8.38], [0.82, 3.39, 4.37], [7.11, 3.49, 6.47], [0.02, 4.53, 10.76], [4.49, 4.97, 3.75], [9.91, 0.28, 3.12], [7.79, 10.63, 4.91], [3.42, 9.84, 2.71], [4.37, 9.22, 7.95], [9.02, 2.34, 4.78], [10.87, 10.49, 5.85], [5.11, 7.19, 1.86], [4.41, 1.68, 10.47], [9.89, 10.56, 8.98], [8.45, 0.77, 7.18], [4.46, 4.37, 1.28], [5.43, 7.92, 5.47], [2.41, 3.51, 6.93], [9.5, 8.84, 2.42], [6.27, 2.66, 0.83], [10.48, 3.05, 2.19], [4.52, 3.96, 6.02], [8.35, 5.71, 6.85], [0.91, 8.26, 3.75], [0.68, 1.68, 6.53], [10.49, 6.25, 1.91], [1.83, 4.84, 1.46], [10.0, 8.25, 7.87], [7.21, 3.47, 3.38], [2.98, 6.72, 8.81], [2.86, 1.27, 8.3], [5.43, 1.89, 4.79], [3.29, 2.7, 3.67], [1.91, 9.96, 9.08], [7.2, 9.17, 7.27], [10.13, 4.07, 6.67], [8.66, 8.1, 10.72], [4.13, 10.23, 10.77], [7.1, 8.36, 3.19], [3.2, 6.06, 6.02], [0.51, 9.59, 0.62], [1.79, 5.66, 3.79], [4.94, 3.29, 8.45], [2.8, 7.14, 0.43], [6.15, 9.75, 1.49], [4.71, 1.22, 2.21], [0.52, 6.62, 6.13], [3.22, 4.35, 9.89], [2.24, 8.98, 6.16], [7.88, 6.43, 1.6], [7.86, 3.02, 8.87], [8.55, 4.12, 0.63], [9.1, 8.22, 5.1], [5.02, 10.24, 4.73], [9.33, 1.53, 0.24], [8.72, 5.58, 9.17], [9.86, 5.32, 4.05], [5.76, 0.6, 7.0], [0.05, 6.94, 9.86], [7.36, 0.84, 1.97], [6.95, 0.41, 10.14], [6.21, 4.92, 9.93], [1.45, 0.49, 3.54], [3.06, 0.71, 5.88], [1.67, 1.4, 0.19], [5.6, 7.75, 10.14], [5.64, 5.72, 7.45]], "Ta": [[1.88, 7.45, 5.16], [5.56, 9.57, 6.59], [7.26, 4.66, 8.22], [2.83, 0.49, 10.01], [4.99, 3.62, 10.5], [0.36, 4.75, 2.8], [0.52, 3.26, 7.59], [5.77, 0.56, 0.65]], "Zr": [[0.44, 9.79, 2.57], [5.24, 3.12, 2.91], [10.23, 6.26, 7.73], [10.34, 8.93, 9.99], [8.07, 10.18, 2.99], [8.33, 2.68, 1.84], [8.48, 4.37, 5.2], [8.59, 1.16, 9.18], [2.72, 4.15, 4.9], [3.46, 6.07, 2.17], [3.82, 8.29, 9.75], [4.93, 8.7, 3.36], [1.65, 10.72, 7.02], [0.04, 2.58, 0.16], [7.3, 1.49, 5.67], [3.68, 5.02, 7.86], [6.76, 7.88, 0.8], [4.36, 2.07, 6.83], [1.69, 5.73, 10.36], [5.45, 5.93, 5.39], [9.31, 5.91, 0.18], [9.12, 9.59, 6.55], [3.55, 0.56, 3.82], [10.9, 1.45, 4.56], [8.82, 7.12, 3.44]]}}, "density": {"method": "The volume that VASP's r²SCAN+rVV10 gave after the learned potential's quench.", "known_error": "It was 4% from the measured density (root mean square) in 45 oxide glasses and dense films.", "g_per_cm3": 6.14}, "thermal_conductivity": {"method": "Calculated by the harmonic theory of Allen and Feldman, in r²SCAN+rVV10 without spin, by our plane-wave PAW DFT code. That relaxed the cell's atoms again at its volume, to 0.003 eV/Å, and found its force constants by perturbation theory, at 500 eV and Γ. They were interpolated to 4×4×4 wavevectors, with the long-ranged forces of the Born charges. A mode's diffusivity sums its couplings to the others by the heat flux, and we gave that sum's delta function a Gaussian's standard deviation of 1.1 meV, which is four spacings of the lower half of the modes. The modes have Bose–Einstein statistics, and the structure is frozen at every temperature. Anharmonicity, the long free paths of sound waves, any electrons' heat and a film's interfaces are left out.", "known_error": "It usually reads low, and it failed its check on films. For about 55 bulk oxide glasses at room temperature, it gave a median 0.8 of the measured value, and 0.65 to 1.1 for eight in ten. About a quarter of those were measured as diffusivities, which we multiplied by our own heat capacities. For 19 oxide and nitride films the median was 0.8 too, but that range was 0.5 to 1.6, and it predicted the changes between one laboratory's films no better than assuming none. In–Zn and In–Ga–Zn oxides read 0.45 to 0.75, and no oxide of Hf or Zr could be checked. Other temperatures are nearly unchecked, and the cold values can be much lower still, as Si₃N₄'s was at 100 K.", "at_300_k_w_per_m_k": 0.941, "along_x_y_and_z_at_300_k_w_per_m_k": [0.954, 0.948, 0.922], "by_temperature_w_per_m_k": {"100 K": 0.452, "150 K": 0.639, "200 K": 0.774, "250 K": 0.871, "300 K": 0.941, "400 K": 1.03, "500 K": 1.08, "600 K": 1.11}}, "dielectric_response": {"method": "Perturbation theory in r²SCAN+rVV10 by our DFT code, on a shifted 2×2×2 mesh, with the ions' part from the harmonic modes at Γ. One soft mode can dominate that part in a cell.", "known_error": "These weren't themselves checked against measurements. In 356 oxide cells both constants were a median 2% above those of a method in VASP, whose static constant erred by about 25% against measured oxides. That one was 1.6 to 1.8 times too high for five of nine films with much La or Zr, and only 0.4 to 0.6 of the four highest measured constants, those of Nb₂O₅, SrTa₂O₆, LaLuO₃ and a bismuth borate.", "electronic_dielectric_constant": 4.64, "static_dielectric_constant": 21.5, "mean_born_charges_e": {"O": -2.57, "Ta": 5.99, "Zr": 5.27}}, "run_times": ["r²SCAN+rVV10 relaxation, perturbation theory with a field and Allen–Feldman sums in our DFT code (103 atoms): 592 s on 16 vCPUs (AMD EPYC)."]}